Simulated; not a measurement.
{"formula": "Pr3Ga3Ge2O10S3", "space_group": "P-62c", "property": "the f ion's valence, multiplet and levels, and the gap that they leave", "method": {"name": "the Hubbard-I limit, starting from the crystal as relaxed in r²SCAN", "program": "Elk 10.2.4; Quantum ESPRESSO 7.5 for the free ion's tabulated level and orbital", "run_in": "PBEsol", "as_run": ["Hubbard-I limit, from all-electron PBEsol without spin in Elk, with Pr's 4f electrons held in its core. The model omits their mixing with the bands, and their crystal field. The count is changed on every Pr at once, so a dilute one's levels may differ."], "by_quantity": ["effective moment of the f ion: the free ion's multiplets, at 300 K", "position of the lowest empty 4f level, valence of the f ion: Hubbard-I limit"], "in_general": "All-electron PBEsol holds the f electrons in the core. Half an electron more or fewer gives the energy to gain or lose one. The free ion's multiplets are added, scaled to the lanthanides' measured spectra and ionisation energies (NIST). Mixing, crystal field and relaxation are left out. The loss energy is within 0.4 eV of EuO's and Ce₂O₃'s measured gaps, the gain energy 1 eV under Eu₂O₃'s (arXiv:1203.6771, cond-mat/0503667). Elk gives the crystal's levels, Quantum ESPRESSO the free ion's level and orbital, and TRIQS its multiplets. Our own scripts integrate the orbital's repulsion, add these up and choose the valence.", "caveats": ["PBEsol puts the filled bands too high.", "The f level, and any gap that it sets, moves by about 0.3 eV with the size of the sphere in which the f electrons are held.", "The starting structure is from Yan et al., Dalton Transactions, 2025, doi:10.1039/d5dt01100k, with one misprinted coordinate corrected.", "Our PAW files hold the 4f electrons of Pr in the core, as those of a trivalent ion, so its 4f moments and levels are left out unless a method treats that shell by name."]}, "notes": ["Hubbard-I limit, from all-electron PBEsol without spin in Elk, with Pr's 4f electrons held in its core. The model omits their mixing with the bands, and their crystal field. The count is changed on every Pr at once, so a dilute one's levels may differ."], "values": {"f_ion's_valence_in_the_Hubbard-I_limit": 3, "energy_to_lift_an_f_electron_into_the_empty_bands_in_the_Hubbard-I_limit_in_eV": 5.7, "energy_to_bring_an_electron_from_the_filled_bands_into_the_f_shell_in_the_Hubbard-I_limit_in_eV": 5.3, "gap_in_the_Hubbard-I_limit_where_it_is_zero_or_a_4f_level_sets_it_in_eV": null, "PBEsol_gap_of_the_bands_other_than_f_at_the_valence_in_the_Hubbard-I_limit_in_eV": 3.1, "free_f_ion's_effective_moment_at_300_K_in_μB": 3.6}, "structure": {"cell": {"a": 10.102, "c": 7.416}, "sites": [["Pr", "6h", 0.0299, 0.3851, 0.25], ["Ga", "6g", 0.8103, 0, 0], ["Ge", "4f", "1/3", "2/3", 0.008], ["O", "2c", "1/3", "2/3", 0.25], ["O", "6g", 0.177, 0, 0], ["O", "12i", 0.1599, 0.5043, 0.536], ["S", "6h", 0.0183, 0.6925, 0.25]], "relaxed_in": "r²SCAN", "starting_structure": "a measured one, from a paper's table"}, "notes_on_the_results": {"notes": ["Pr is trivalent here, with two 4f electrons. For each Pr, it would cost 5.7 eV to lift one into the empty bands and 5.3 eV to bring one in from the filled bands.", "With trivalent Pr, the other bands have a gap of 3.1 eV, which PBEsol usually makes 1 to 2 eV too small. PBEsol puts the filled bands too high. With Eu³⁺ filling the cells of 15 hosts, the cost of gaining an electron came out 0.2 to 2 eV under the peak of its charge-transfer absorption in them (Dorenbos, J. Mater. Chem. C 11, 8129, 2023), and least so beside Ti, V or S. The 4f levels lie outside that gap, though they may lie just inside the true one.", "Before rounding, the two costs add up to 11.0 eV. Of that, 3.1 eV is the bands' gap, and −0.2 eV comes from Hund's rules and spin–orbit coupling. The other 8.1 eV is mostly the screened repulsion U between evenly spread 4f electrons, and partly the Fermi level's shift as the other bands fill or empty.", "The free ion's ground multiplet is ³H4, with g = 0.81 and a saturated moment of 3.2 μB, and the next lies 267 meV higher. Its effective moment at 300 K is 3.6 μB.", "Leaving the ion in an excited multiplet gives further strong peaks, which cost up to 3.1 eV more in inverse photoemission."]}, "run_times": {"this_calculation": ["Elk, PBEsol all-electron ground state with f electrons in the core, 3 runs (42 atoms): 1.8 to 3.0 h each on 16 vCPUs, summing to 7.7 h."]}}